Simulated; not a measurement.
{"formula": "PtIrTe4", "space_group": "P2/m", "property": "relaxed structure and formation energy", "method": {"name": "r²SCAN+rVV10", "program": "our DFT code", "known_error": "On layered crystals in our tests, it missed measured formation enthalpies by 0.08 eV per atom and volumes by 1.9% on average. Its competing phases and elements may have used one too. Put on one zero, their energies agreed within 0.13 meV per atom in nine of ten, but about one magnetic run in fifty ended in another state."}, "notes": ["A learned potential took the relaxation's first steps, and DFT finished it. No distortion of lower symmetry was looked for, except any that an order of spins or orbitals brings, so the crystal may be unstable against one.", "The values with spin–orbit coupling rest on a further run, with no atom moved. All the others leave it out. In our tests on six compounds, our DFT code and VASP differed by 0.01 eV per atom on average in the coupling's effect on the formation energy.", "The hull is built from a list of measured and predicted phases of these elements, in the same method. Most of those were relaxed by a learned potential and then loosely by DFT, which in a few left the potential's cell as it was.", "In our tests the cohesive energies of 22 transition metals missed by 0.4 eV per atom on average, and a compound carries its elements' errors in proportion.", "The states at the Fermi level are averaged over about 0.1 eV.", "A label such as Te1 counts that element's sites, in the structure's order.", "The formation energy is relative to fcc Pt, fcc Ir and trigonal Te.", "Our list of phases has no other structure of this formula, so none was compared."], "values": {"formation_energy_eV_per_atom": -0.4, "energy_above_hull_meV_per_atom": 0, "cohesive_energy_eV_per_atom": 4.36, "band_gap_eV": 0.0, "states_at_fermi_level_per_eV_per_atom": 0.24, "unenhanced_sommerfeld_coefficient_mJ_per_K2_per_mol_of_atoms": 0.57, "density_g_per_cm3": 10.08, "volume_Å3_per_atom": 24.66, "magnetic_order": "none", "formation_energy_with_spin_orbit_eV_per_atom": -0.383, "band_gap_with_spin_orbit_eV": 0.0, "states_at_fermi_level_with_spin_orbit_per_eV_per_atom": 0.24, "dimensions_of_bonding": 2, "is_polar": false, "nearest_neighbours_Å": {"Ir–Te": 2.64, "Pt–Te": 2.68}, "neighbours": {"Pt": "6 Te (4 at 2.68 and 2 at 2.72 Å) [PtTe₆ octahedron, angles 82 to 98°]", "Ir": "6 Te (2 at 2.64 and 4 at 2.66 Å) [IrTe₆ octahedron, angles 82 to 98°]", "Te1": "2 Ir at 2.66 Å and 1 Pt at 2.72 Å", "Te2": "1 Ir at 2.64 Å and 2 Pt at 2.68 Å"}, "lowest_mixture_of_other_formulas": [{"formula": "Pt2IrTe6", "space_group": "P-31m", "share_of_atoms": 0.75, "formation_energy_eV_per_atom": -0.42, "structure_is_by_analogy": true}, {"formula": "IrTe2", "space_group": "C2/m", "share_of_atoms": 0.25, "formation_energy_eV_per_atom": -0.341, "structure_is_from": "the Materials Project"}], "energy_above_that_mixture_meV_per_atom": 0}, "structure": {"cell": {"a": 5.324, "b": 4.006, "c": 6.937, "beta": 90.46}, "sites": [["Pt", "1a", 0, 0, 0], ["Ir", "1f", 0, 0.5, 0.5], ["Te", "2m", 0.2538, 0, 0.3414], ["Te", "2n", 0.251, 0.5, 0.8304]], "relaxed_in": "r²SCAN+rVV10", "before_relaxation": {"source": "a calculated one from the Alexandria database", "space_group": "P2/m", "cell": {"a": 5.376, "b": 4.054, "c": 7.021, "beta": 90.06}, "sites": [["Pt", "1a", 0, 0, 0], ["Ir", "1f", 0, 0.5, 0.5], ["Te", "2m", 0.251, 0, 0.3398], ["Te", "2n", 0.2487, 0.5, 0.8286]]}}, "notes_on_the_results": {"notes": ["Through its 6 Te, Pt shares edges with 2 Pt and 4 Ir. Through its 6 Te, Ir shares edges with 4 Pt and 2 Ir.", "The strongest bonds, judged by their lengths, form layers, and the shortest contact between those is Te–Te at 3.41 Å.", "The relaxed crystal is itself among the listed phases, one from Alexandria.", "No lower state came from starting with parallel spins."]}, "run_times": {"relaxation_and_ground_state": ["The learned potential PET-MAD, first guess at the structure, which DFT may not use (6 atoms): 17 s on 4 vCPUs (Intel Xeon).", "Our DFT code, r²SCAN+rVV10 single point, 2 runs (6 atoms): 12 s (224 k-points, light settings) and 14 s (72 k-points, spin-polarised) on 4 vCPUs (AMD EPYC).", "Our DFT code, r²SCAN+rVV10 single point, 2 runs (6 atoms, 224 k-points, spin-polarised, light settings): 8 s each on 16 vCPUs (AMD EPYC).", "Our DFT code, r²SCAN+rVV10 relaxation, 2 runs (6 atoms): 19 s (240 k-points, 8 steps) and 22 s (600 k-points, 6 steps) on 16 vCPUs (AMD EPYC).", "Our DFT code, r²SCAN+rVV10 single point with band energies (6 atoms, 280 k-points, bands at 395 k-points): 10 s on 16 vCPUs (AMD EPYC).", "Our DFT code, r²SCAN+rVV10 single point with density of states (6 atoms, 144 k-points, 1,152-point k-mesh for the density of states): 11 s on 16 vCPUs (AMD EPYC).", "Our DFT code, r²SCAN+rVV10+SOC single point with density of states (6 atoms, 144 k-points, 1,152-point k-mesh for the density of states): 30 s on 16 vCPUs (AMD EPYC).", "Together these used 32 vCPU-minutes."]}}